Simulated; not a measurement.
{"formula": "LuAl2", "space_group": "Fd-3m", "property": "relaxed structure and ground state", "method": {"name": "HSEsol", "program": "dft", "in_general": "The crystal is relaxed with density functional theory in a plane-wave PAW code, using HSEsol, a hybrid of PBEsol with a quarter of exact exchange at short range, with spin. DFT starts from a learned potential's guess (PET-MAD or PET-OMat) where that lies near the starting structure, and from the starting structure too where the guess goes far. A few collinear magnetic orders are tried wherever a moment survives, and the relaxation keeps the starting symmetry unless such an order lowers it. All this is at 0 K, for perfectly ordered crystals, without zero-point energy, spin–orbit coupling, a Hubbard U or long-range dispersion forces. Here r²SCAN relaxes each crystal first and searches its magnetic orders. HSEsol then relaxes it again on a coarser k-mesh, and its energy is corrected to the usual mesh by the change that r²SCAN shows between the two. In HSE06, where we tested it, that leaves an error of about 2 meV per atom in an insulator, and up to 20 in a metal. Where both functionals give a crystal no moments and a gap of over 0.15 eV, and r²SCAN shows that the coarser mesh displaces its structure, that is corrected in the same way.", "caveats": ["HSEsol keeps HSE06's screening length, which HSE06's authors chose partly by its agreement with 13 solids' measured band gaps."]}, "notes": ["HSEsol began from r²SCAN's result, and ran on a coarser k-mesh. Its energy is corrected to the usual mesh by the change that r²SCAN shows between the two, which in a metal leaves it uncertain by 5 to 20 meV per atom."], "structure": {"origin_choice": 2, "cell": {"a": 7.693}, "sites": [["Lu", "8a", 0.125, 0.125, 0.125], ["Al", "16d", 0.5, 0.5, 0.5]], "relaxed_in": "HSEsol", "starting_structure": "a calculated one from the Materials Project", "before_relaxation": {"space_group": "Fd-3m", "origin_choice": 2, "cell": {"a": 7.712}, "sites": [["Lu", "8a", 0.125, 0.125, 0.125], ["Al", "16d", 0.5, 0.5, 0.5]]}}, "values": {"volume_Å3_per_atom": 18.97, "density_g_per_cm3": 6.68, "formation_energy_eV_per_atom": -0.543, "band_gap_eV": 0.0, "magnetic_order": "none"}, "notes_on_the_results": {"notes": ["Relaxed LuAl₂: space group Fd-3m, 6 atoms in the primitive cell, 18.97 Å³ per atom, 6.68 g/cm³", "Neighbours: Lu has 12 Al at 3.19 Å and 4 Lu at 3.33 Å. Al has 6 Al at 2.72 Å and 6 Lu at 3.19 Å [icosahedron].", "Formation energy: −0.543 eV per atom, from hcp Lu (space group P6_3/mmc, ferromagnetic in the lowest state that our search found in HSEsol, unlike the real metal) and fcc Al (space group Fm-3m).", "Magnetism: no moments. No lower state with moments came from a search in r²SCAN.", "r²SCAN had relaxed the crystal to 19.04 Å³ per atom.", "Band gap (HSEsol): none, so it is a metal."]}, "run_times": {"this_calculation": ["r²SCAN single point, 11 runs (6 atoms): from 4 s (5×5×5 k-mesh) to 9 s (8×8×8 k-mesh, light settings) on 4 vCPUs, summing to 70 s.", "r²SCAN single point, 3 runs (12 atoms, spin-polarised, light settings): from 4 s (256 k-points) to 10 s (216 k-points) on 16 vCPUs (AMD EPYC), summing to 22 s.", "r²SCAN relaxation (6 atoms, 7×7×7 k-mesh, 4 steps): 9 s on 4 vCPUs (AMD EPYC).", "HSEsol relaxation (6 atoms, 5×5×5 k-mesh, 4 steps): 57 s on 16 vCPUs (AMD EPYC).", "Together these used 26 vCPU-minutes."]}}